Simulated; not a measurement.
{"formula": "PbMg(BO3)2", "space_group": "R-3", "property": "band gap", "method": {"name": "HSE06, without phonons or spin–orbit coupling, but for the values that name the coupling", "program": "dft", "known_error": "In our tests on 150 semiconductors to which it gave 1 to 4 eV, HSE06 missed the measured gap by 0.3 eV on average, and was up to about 1 eV too narrow in ionic ones."}, "notes": ["HSE06's band edges were sought on its k-mesh, at points where the ground state's bands lie at or near their edges, and where its own levels pointed to a narrower gap. So a place that symmetry doesn't fix is usually taken from those bands, and is only rough.", "The change that spin–orbit coupling makes to the gap is from HSE06 made self-consistent with it.", "Coordinates of k are in the reciprocal axes of the conventional cell."], "structure": {"cell": {"a": 4.799, "c": 15.261}, "sites": [["Pb", "3a", 0, 0, 0], ["Mg", "3b", 0, 0, 0.5], ["B", "6c", 0, 0, 0.2494], ["O", "18f", 0.0134, 0.2932, 0.249]], "relaxed_in": "r²SCAN", "starting_structure": "a calculated one, made by putting other elements into a structure from the Materials Project or the Crystallography Open Database and relaxing it with the learned potential PET-OMat"}, "values": {"band_gap_eV": 3.58, "gap_type": "indirect", "valence_top_at": "near k = (0.2, 0.36, 0.02)", "conduction_bottom_at": "Γ", "least_direct_gap_eV": 3.84, "least_direct_gap_at": "Γ", "band_gap_with_spin_orbit_eV": 3.6, "least_direct_gap_with_spin_orbit_eV": 3.86}, "ground_state": {"method": "r²SCAN", "program": "dft", "energy_above_hull_meV_per_atom": 0, "band_gap_eV": 2.51, "band_gap_with_spin_orbit_eV": 2.53, "magnetic_order": "none"}, "run_times": {"this_property": ["HSE06 single point with band energies, 2 runs (10 atoms): 6 s (50 k-points, bands at 1 k-point) and 14 s (100 k-points, bands at 4 k-points) on 16 vCPUs (AMD EPYC).", "HSE06+SOC single point with band energies (10 atoms, 50 k-points, bands at 1 k-point): 36 s on 16 vCPUs (AMD EPYC).", "Together these used 15 vCPU-minutes."]}}